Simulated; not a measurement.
{"formula": "La4GaAl", "space_group": "C2/m", "property": "electric field gradients and quadrupole couplings", "method": {"name": "r²SCAN", "program": "dft", "known_error": "These runs use the DFT code's usual PAW data, as the ground state did."}, "notes": ["The gradients are for atoms at rest. Vzz is the tensor's principal value of largest size. A coupling is the size of eQVzz/h, for the isotope's tabulated quadrupole moment Q (Stone, IAEA, INDC(NDS)-0833, 2021). A site's number counts its element's sites in the structure's order.", "The gradients are those of the magnetic state, whose order, uneven filling of the orbitals or slight distortion can give a site a gradient or an asymmetry that the structure's symmetry forbids. Where it makes a site's atoms differ, the largest is given. An NQR line leaves out the hyperfine field of that order, which would split it."], "caution": "Some of these results are doubtful; see the notes after them.", "structure": {"cell": {"a": 11.626, "b": 3.779, "c": 8.738, "beta": 112.16}, "sites": [["La", "4i", 0.3508, 0, 0.6797], ["La", "4i", 0.3556, 0, 0.1738], ["Ga", "2a", 0, 0, 0], ["Al", "2c", 0, 0, 0.5]], "relaxed_in": "r²SCAN", "starting_structure": "a calculated one from the Alexandria database"}, "values": {"sites": {"La1": {"Vzz_1e21_V_per_m2": 11.2, "asymmetry": 0.54, "isotope": "139La", "quadrupole_coupling_size_MHz": 55.7, "highest_NQR_line_MHz": 11.6}, "La2": {"Vzz_1e21_V_per_m2": 13.3, "asymmetry": 0.52, "isotope": "139La", "quadrupole_coupling_size_MHz": 66.1, "highest_NQR_line_MHz": 13.7}, "Ga": {"Vzz_1e21_V_per_m2": 5.51, "asymmetry": 0.43, "isotope": "69Ga", "quadrupole_coupling_size_MHz": 22.8, "highest_NQR_line_MHz": 11.7}, "Al": {"Vzz_1e21_V_per_m2": 2.17, "asymmetry": 0.38, "Vzz_axis": "along b", "isotope": "27Al", "quadrupole_coupling_size_MHz": 7.71, "highest_NQR_line_MHz": 2.25}}}, "ground_state": {"method": "r²SCAN", "program": "dft", "energy_above_hull_meV_per_atom": 59, "magnetic_order": "antiferromagnetic"}, "notes_on_the_results": {"notes": ["At La1, La2 and Ga, a coarser mesh of k-points may change the gradient by up to a quarter, or by 0.04 × 10²¹ V/m² where it is small.", "The remaining notes are on the crystal's structure and ground state.", "Only some starts reach its moments, and DFT often gives such a metal moments that the real one lacks, so this one's may not be real.", "In its magnetic order, a distortion strains the crystal by up to 0.4%, which is averaged out in the structure that is given."]}, "run_times": {"this_property": ["r²SCAN single point with electric field gradients (12 atoms, 616 k-points, spin-polarised): 5.9 min on 16 vCPUs (Intel Xeon).", "r²SCAN single point with electric field gradients on a coarser k-mesh as a check (12 atoms, 280 k-points, spin-polarised): 2.5 min on 16 vCPUs (Intel Xeon).", "Together these used 2.2 vCPU-hours."]}}